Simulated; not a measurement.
{"formula": "BaTi8O16", "space_group": "C2/c", "property": "Bader charges", "method": {"name": "r²SCAN+U (U = 1.4 eV on Ti), with Bader's analysis of the density", "program": "our DFT code", "known_error": "In our tests on over 100 crystals, our DFT code's and VASP's mean charges of an element differed by 0.01 e in the median, and by about 0.3 e at most, in perchlorates, where our DFT code's match a calculation with all the electrons."}, "notes": ["Sites are numbered by element in the order of the structure's list, and are given only where an element's atoms differ by 0.05 e or more.", "A Bader charge is not an oxidation state: in a salt it's usually smaller, and in an alloy it also counts how the atoms share the space.", "Our own script averages the atoms' charges, and gives any maximum of the density on a bond between two like atoms of a non-metal or metalloid to those atoms.", "The remaining notes are on the crystal's structure and ground state.", "r²SCAN+U can choose the wrong magnetic order, or give one to a crystal that really has none.", "A U can give moments to a compound with one d electron that really has none, as it does the metal SrVO₃, and VO₂, whose ions really pair."], "values": {"mean_charges_e": {"Ba": 1.73, "Ti": 2.31, "O": -1.26}, "charges_of_unlike_sites_e": {"Ti1": 2.35, "Ti2": 2.12, "Ti3": 2.38, "Ti4": 2.37}, "mean_basin_volumes_Å3": {"Ba": 26.6, "Ti": 7.1, "O": 13.6}}, "structure": {"cell": {"a": 20.043, "b": 5.958, "c": 14.206, "beta": 133.7}, "sites": [["Ba", "4e", 0, 0.1285, 0.25], ["Ti", "8f", 0.0867, 0.3678, 0.0758], ["Ti", "8f", 0.0937, 0.1208, 0.5907], ["Ti", "8f", 0.2311, 0.3754, 0.8902], ["Ti", "8f", 0.2442, 0.1246, 0.3981], ["O", "8f", 0.0234, 0.1273, 0.9493], ["O", "8f", 0.0251, 0.378, 0.4537], ["O", "8f", 0.1421, 0.1386, 0.2143], ["O", "8f", 0.1473, 0.3877, 0.7112], ["O", "8f", 0.1791, 0.3727, 0.4091], ["O", "8f", 0.1801, 0.1222, 0.9072], ["O", "8f", 0.1903, 0.1223, 0.5872], ["O", "8f", 0.1928, 0.371, 0.0934]], "relaxed_in": "r²SCAN+U (U = 1.4 eV on Ti)", "starting_structure": "a calculated one from the Materials Project"}, "ground_state": {"method": "r²SCAN+U", "program": "our DFT code", "energy_above_hull_meV_per_atom": 3, "magnetic_order": "antiferromagnetic"}, "notes_on_the_results": {"notes": ["The basins leave out 2% of the cell, where the density is under 0.001 electrons per bohr³.", "The remaining notes are on the crystal's structure and ground state.", "The crystal's relaxation began in space group C2 with 50 atoms in the primitive cell, and ended within 0.03 Å of the higher symmetry of space group C2/c."]}, "run_times": {"this_property": ["Our DFT code, r²SCAN+U single point with Bader charges (100 atoms, 40 k-points, spin-polarised): 37 min on 32 vCPUs (Intel Xeon)."]}}